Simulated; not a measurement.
{"material": "amorphous SiO₂/largely crystalline HfO₂ with an oxide layer of 75% P and 25% Ge", "family": "dipole layers between amorphous silica and largely crystalline hafnia", "design": {"dopant": "P", "codopant": "Ge", "share": 25}, "added_cations_1e14_per_cm2": {"Ge": 1.81, "P": 5.44}, "method": "Learned potentials made this structure. NEP89 quenched the two films, and PET-MAD relaxed them, and then, with every mass set to 25 u, melted the middle of the stack at 5000 K, held it at 3200 K for 4.5 ps, cooled it to 1400 K in 9 ps and then to 100 K, and relaxed it. r²SCAN at 500 eV (PAW, Γ point, dipole correction) then relaxed it for up to 12 steps, towards 0.12 eV/Å. Atoms tagged 0 stayed where the potentials put them, and those tagged 2 moved as one body. The undoped stacks' and crystalline oxides' values were calculated beforehand in the DFT code, with the same PAW files. A threshold shift is the vacuum step of a blank, which is the same stack with a layer of HfO₂, less this stack's. In trials with P alone, no chain of bonds joined the silica to the hafnia in 3 of 16 cells. The shift of such a cell is that of two separate faces with the oxide between them, and not of a bonded gate stack.", "check_against_measurements": "This method missed its check: for six elements, differences between mean shifts were 0.32 V off, where 0.25 was allowed and predicting no change gives 0.44. That supports a large change's direction, and not its size. The other quantities are unchecked. No measured shift was compared for Ge. No measured shift was compared for P.", "limits": "There is no silicon channel, gate metal or fixed charge, and the layer was put at the interface by hand. The potentials have no explicit long-range electrostatics. PET-MAD's energies favour large dipoles more than r²SCAN's do, so it probably exaggerates differences between layers. The slab's free faces can set its gap. The melt's height is fixed by an assumed volume for each oxide, which the added thickness mostly repeats.", "note": "This is one small glass. Its step scatters from glass to glass by 0.6 to 1.2 V, depending on the layer, so only the mean of many is a prediction. A state's shares are as the DFT code divides it among the atoms, and another division would give other shares.", "zero_of_the_shifts": "The blank only adds HfO₂ to HfO₂, which should shift nothing, yet its vacuum step lies 0.26 ± 0.05 V from that of the stack with no layer, for an unknown cause. So the zero of these shifts is unsure by about that much, and those from the blank were mostly more negative than the measured ones. This layer's mean shift is negative from the blank and positive from the stack with no layer, so the calculation doesn't show which way it moves a threshold.", "threshold_shift_of_all_cells_V": {"mean": -0.185, "standard_error": 0.107, "cells": 119, "mean_from_the_stack_with_no_layer": 0.08}, "r2SCAN": {"vacuum_step_hafnia_less_silica_eV": -0.255, "slab_gap_eV": 3.809, "highest_filled_state_shares": {"O": 0.96, "Si": 0.0, "Hf": 0.04, "P": 0.0, "Ge": 0.0}, "lowest_empty_state_shares": {"O": 0.55, "Si": 0.04, "Hf": 0.25, "P": 0.08, "Ge": 0.07}, "threshold_shift_V": -1.115, "largest_force_left_eV_per_angstrom": 0.1, "dopants": {"Ge": {"effective_coordination_number": 3.93, "oxygen_bond_angstrom": 1.76, "share_of_its_oxygens_on_Si": 0.25, "share_of_its_oxygens_on_Hf": 0.38}, "P": {"effective_coordination_number": 3.81, "oxygen_bond_angstrom": 1.531, "share_of_its_oxygens_on_Si": 0.0, "share_of_its_oxygens_on_Hf": 0.83}}, "Si_O_Si_bridges": 47, "oxygens_on_one_Si": 2, "O_O_bonds": 0}, "structure_from_the_learned_potentials": {"cell_angstrom": [10.5, 10.5, 30.0], "elements": "O O Si O O O O Si Si O O Si O O O Si O O Si Si Si O O Si O O O Si O O Si Si O O O O O Si Si O O O Si Si O O Si O O Si O O O O O O O O O Si O Si Si O O O O Si Si O O Si Hf O O O Hf Hf O O O Hf O Hf O Hf Hf O O Hf Hf O O O O Hf O O O O Hf Hf O Hf Hf O O O O O O O O O Hf Hf Hf Hf O O O O O Hf O O Hf O O O O Hf O O O Hf Hf O O O Hf O O O O P O Ge O O O O Ge O O O O O O O P O O O P P P P O O O", "tags": "100010111010110001101101111100110011101101010001000101011110010100001000112212121111212222222122211212122112112211121222122111111112122211221221111111111111111111111111111", "positions_angstrom": [[9.775, 2.338, 10.815], [0.514, 7.755, 7.994], [7.578, 5.099, 6.032], [5.448, 2.96, 7.386], [10.294, 10.029, 10.588], [6.96, 9.418, 5.815], [9.558, 7.648, 11.916], [8.544, 3.242, 11.395], [2.659, 0.51, 9.497], [1.35, 4.02, 5.448], [1.004, 9.336, 12.71], [0.034, 3.964, 6.432], [1.315, 1.422, 9.556], [3.562, 9.157, 13.376], [3.249, 5.728, 5.678], [6.077, 6.374, 8.286], [7.47, 6.648, 5.458], [9.874, 6.162, 9.762], [10.3, 1.044, 9.973], [3.808, 7.034, 6.442], [6.068, 4.42, 10.349], [7.431, 3.562, 10.238], [5.039, 7.69, 5.614], [7.708, 0.589, 12.168], [0.977, 5.906, 11.873], [7.363, 8.777, 10.345], [7.512, 0.761, 10.547], [5.062, 5.984, 12.461], [6.71, 7.757, 7.719], [0.316, 5.029, 7.624], [6.73, 10.176, 9.613], [2.514, 9.299, 12.096], [4.504, 6.445, 7.816], [2.979, 3.756, 7.519], [7.866, 2.196, 12.524], [2.842, 0.038, 11.08], [9.093, 4.753, 11.878], [4.164, 3.02, 8.343], [9.932, 6.107, 11.387], [9.002, 10.243, 12.724], [4.05, 3.232, 5.195], [1.975, 6.068, 9.487], [5.555, 2.891, 5.78], [10.046, 9.229, 11.982], [9.461, 0.794, 8.626], [3.743, 1.508, 8.752], [9.966, 0.881, 7.097], [5.26, 9.754, 10.295], [0.534, 10.145, 6.784], [2.902, 4.169, 5.928], [2.411, 9.718, 8.524], [6.179, 5.973, 9.82], [6.595, 4.036, 5.268], [5.908, 4.716, 11.928], [0.008, 2.388, 6.82], [5.61, 7.496, 12.101], [10.317, 7.567, 15.838], [3.587, 5.767, 11.818], [2.57, 7.991, 11.152], [0.559, 6.25, 8.635], [9.084, 4.483, 5.867], [6.108, 8.884, 11.46], [1.488, 8.949, 7.438], [4.745, 3.766, 9.678], [8.576, 0.774, 6.287], [6.12, 1.372, 5.605], [6.996, 5.216, 7.568], [7.029, 0.372, 6.541], [2.298, 6.403, 11.063], [2.605, 8.134, 6.552], [6.599, 0.377, 8.166], [6.583, 7.89, 6.095], [9.058, 3.844, 20.599], [7.911, 2.175, 21.195], [6.445, 5.626, 24.796], [1.526, 0.378, 22.99], [3.828, 3.77, 20.675], [2.637, 9.124, 23.272], [8.101, 3.856, 18.886], [9.303, 3.876, 22.792], [5.307, 4.14, 19.516], [8.013, 7.41, 20.246], [9.154, 4.328, 16.262], [9.348, 6.166, 16.945], [4.003, 2.128, 24.761], [1.11, 8.58, 19.524], [0.05, 0.374, 24.378], [4.056, 0.378, 22.796], [9.251, 2.127, 24.752], [2.64, 2.127, 23.281], [7.887, 5.625, 23.269], [9.25, 5.63, 24.748], [6.446, 9.12, 24.797], [9.901, 7.886, 19.816], [1.194, 2.126, 24.805], [5.301, 0.372, 24.382], [4.053, 3.874, 22.797], [9.008, 0.083, 16.128], [3.615, 0.323, 18.533], [6.772, 3.873, 22.99], [4.238, 7.542, 20.659], [5.3, 7.372, 24.375], [7.616, 6.703, 15.75], [5.301, 3.873, 24.382], [7.888, 2.124, 23.274], [5.935, 5.153, 16.877], [0.312, 5.057, 20.336], [1.523, 3.875, 22.991], [8.073, 5.622, 21.14], [6.627, 1.44, 18.764], [9.3, 7.374, 22.785], [6.773, 0.374, 22.987], [7.73, 9.205, 21.122], [3.397, 9.914, 16.191], [3.668, 0.43, 20.626], [0.048, 3.875, 24.38], [0.133, 1.064, 15.838], [2.637, 5.627, 23.275], [1.192, 5.628, 24.799], [9.304, 0.379, 22.79], [3.497, 5.686, 21.205], [4.051, 7.373, 22.791], [6.445, 2.122, 24.801], [6.836, 0.559, 20.622], [7.503, 2.414, 16.42], [0.868, 0.1, 19.728], [6.366, 3.395, 18.12], [5.16, 1.714, 20.814], [2.674, 2.135, 21.152], [2.398, 4.265, 19.157], [2.659, 8.966, 20.937], [0.048, 7.375, 24.372], [5.169, 9.537, 20.683], [1.52, 7.376, 22.98], [4.003, 9.123, 24.747], [7.887, 9.124, 23.267], [6.183, 7.353, 17.545], [7.293, 8.904, 18.09], [6.771, 7.374, 22.98], [1.194, 9.122, 24.797], [7.566, 0.225, 17.427], [9.252, 9.126, 24.742], [4.001, 5.628, 24.752], [8.056, 6.555, 18.334], [0.238, 1.485, 17.754], [8.374, 3.266, 15.477], [4.452, 8.55, 18.082], [3.773, 8.578, 15.036], [5.196, 7.848, 15.663], [0.924, 9.794, 15.334], [6.493, 10.04, 12.595], [10.372, 2.345, 20.046], [6.453, 5.492, 15.215], [9.452, 2.424, 14.794], [5.601, 0.007, 16.872], [2.251, 7.673, 15.388], [8.939, 0.424, 19.105], [5.173, 5.765, 14.068], [2.845, 4.592, 16.024], [7.396, 4.065, 14.552], [3.091, 3.191, 16.348], [2.092, 2.143, 15.918], [5.887, 7.045, 19.634], [2.079, 6.752, 19.464], [1.334, 5.362, 19.24], [4.303, 9.975, 17.466], [10.325, 1.102, 19.205], [1.052, 8.438, 16.025], [0.538, 5.574, 17.927], [1.254, 8.679, 17.528], [4.345, 2.717, 17.005]]}, "structure_after_r2SCAN": {"cell_angstrom": [10.5, 10.5, 30.0], "elements": "O O Si O O O O Si Si O O Si O O O Si O O Si Si Si O O Si O O O Si O O Si Si O O O O O Si Si O O O Si Si O O Si O O Si O O O O O O O O O Si O Si Si O O O O Si Si O O Si Hf O O O Hf Hf O O O Hf O Hf O Hf Hf O O Hf Hf O O O O Hf O O O O Hf Hf O Hf Hf O O O O O O O O O Hf Hf Hf Hf O O O O O Hf O O Hf O O O O Hf O O O Hf Hf O O O Hf O O O O P O Ge O O O O Ge O O O O O O O P O O O P P P P O O O", "tags": "100010111010110001101101111100110011101101010001000101011110010100001000112212121111212222222122211212122112112211121222122111111112122211221221111111111111111111111111111", "positions_angstrom": [[9.712, 2.416, 10.782], [0.514, 7.755, 7.994], [7.578, 5.099, 6.032], [5.448, 2.96, 7.386], [10.232, 10.117, 10.63], [6.96, 9.418, 5.815], [9.404, 7.698, 11.855], [8.487, 3.298, 11.43], [2.614, 0.544, 9.472], [1.35, 4.02, 5.448], [0.841, 9.331, 12.731], [0.034, 3.964, 6.432], [1.27, 1.469, 9.497], [3.346, 9.491, 13.38], [3.249, 5.728, 5.678], [6.077, 6.374, 8.286], [7.47, 6.648, 5.458], [9.844, 6.172, 9.731], [10.265, 1.108, 9.977], [3.808, 7.034, 6.442], [5.956, 4.502, 10.445], [7.298, 3.614, 10.362], [5.039, 7.69, 5.614], [7.609, 0.669, 12.194], [0.868, 6.022, 11.868], [7.242, 8.886, 10.368], [7.453, 0.871, 10.567], [4.851, 6.184, 12.436], [6.71, 7.757, 7.719], [0.316, 5.029, 7.624], [6.667, 10.286, 9.641], [2.335, 9.424, 12.094], [4.504, 6.445, 7.816], [2.979, 3.756, 7.519], [7.861, 2.255, 12.584], [2.704, 0.127, 11.063], [9.031, 4.81, 11.867], [4.164, 3.02, 8.343], [9.831, 6.17, 11.36], [8.85, 10.256, 12.724], [4.05, 3.232, 5.195], [1.952, 6.122, 9.488], [5.555, 2.891, 5.78], [9.902, 9.269, 11.982], [9.461, 0.794, 8.626], [3.743, 1.508, 8.752], [9.966, 0.881, 7.097], [5.163, 9.941, 10.276], [0.534, 10.145, 6.784], [2.902, 4.169, 5.928], [2.411, 9.718, 8.524], [6.154, 6.005, 9.826], [6.595, 4.036, 5.268], [5.744, 4.9, 12.006], [0.008, 2.388, 6.82], [5.401, 7.658, 11.979], [9.709, 8.799, 15.746], [3.45, 5.815, 11.737], [2.475, 8.093, 11.182], [0.559, 6.25, 8.635], [9.084, 4.483, 5.867], [5.958, 9.044, 11.446], [1.488, 8.949, 7.438], [4.698, 3.794, 9.691], [8.576, 0.774, 6.287], [6.12, 1.372, 5.605], [6.996, 5.216, 7.568], [7.029, 0.372, 6.541], [2.181, 6.512, 11.058], [2.605, 8.134, 6.552], [6.599, 0.377, 8.166], [6.583, 7.89, 6.095], [8.398, 5.146, 20.514], [7.179, 3.508, 21.088], [5.702, 6.991, 24.685], [0.783, 1.743, 22.879], [3.163, 5.108, 20.552], [1.894, 10.49, 23.16], [7.443, 5.068, 18.824], [8.56, 5.242, 22.68], [4.635, 5.402, 19.343], [7.445, 8.749, 20.185], [8.713, 5.416, 16.321], [8.76, 7.339, 16.815], [3.26, 3.493, 24.649], [0.488, 9.954, 19.374], [-0.692, 1.74, 24.266], [3.313, 1.744, 22.685], [8.509, 3.493, 24.64], [1.897, 3.493, 23.169], [7.144, 6.991, 23.157], [8.507, 6.996, 24.636], [5.704, 10.486, 24.685], [9.308, 9.291, 19.772], [0.451, 3.491, 24.693], [4.559, 1.738, 24.27], [3.311, 5.24, 22.685], [8.643, 1.166, 16.158], [3.052, 1.476, 18.309], [6.03, 5.239, 22.878], [3.566, 8.874, 20.568], [4.558, 8.738, 24.263], [7.172, 7.715, 15.531], [4.558, 5.239, 24.27], [7.146, 3.49, 23.162], [5.528, 6.204, 16.885], [-0.359, 6.431, 20.171], [0.781, 5.241, 22.879], [7.426, 6.936, 21.032], [6.128, 2.511, 18.724], [8.558, 8.74, 22.674], [6.03, 1.74, 22.875], [7.007, 10.541, 21.007], [3.028, 10.867, 16.0], [2.847, 1.767, 20.443], [-0.694, 5.241, 24.268], [-0.265, 2.157, 15.769], [1.894, 6.993, 23.163], [0.45, 6.994, 24.687], [8.562, 1.745, 22.678], [2.84, 7.034, 21.081], [3.308, 8.738, 22.679], [5.703, 3.487, 24.689], [6.021, 1.852, 20.624], [7.105, 3.458, 16.469], [0.529, 1.539, 19.628], [5.753, 4.47, 18.107], [4.37, 3.052, 20.567], [1.963, 3.507, 21.038], [1.769, 5.631, 19.061], [1.958, 10.29, 20.848], [-0.695, 8.74, 24.26], [4.411, 10.888, 20.61], [0.777, 8.741, 22.868], [3.26, 10.489, 24.635], [7.144, 10.49, 23.155], [5.631, 8.387, 17.652], [6.776, 9.996, 18.111], [6.028, 8.74, 22.868], [0.452, 10.488, 24.685], [7.144, 1.311, 17.431], [8.51, 10.492, 24.63], [3.259, 6.994, 24.64], [7.547, 7.714, 18.287], [-0.124, 2.848, 17.619], [7.971, 4.33, 15.543], [3.92, 9.686, 18.049], [3.276, 9.317, 15.12], [4.636, 8.507, 15.775], [0.48, 10.895, 15.03], [6.343, 10.179, 12.594], [9.772, 3.694, 19.904], [5.99, 6.477, 15.217], [9.053, 3.523, 14.815], [5.159, 1.072, 16.81], [1.652, 8.688, 15.517], [8.63, 1.633, 18.913], [4.729, 6.298, 14.038], [2.328, 5.631, 15.785], [7.0, 5.063, 14.581], [2.641, 4.245, 16.108], [1.721, 3.141, 15.656], [5.29, 8.282, 19.669], [1.437, 8.132, 19.337], [0.705, 6.723, 19.116], [3.823, 11.076, 17.345], [9.909, 2.467, 19.053], [0.469, 9.632, 15.9], [0.002, 6.924, 17.764], [0.586, 10.11, 17.365], [3.891, 3.83, 16.809]]}, "run_times": ["melt and quench of 2 cells with the learned potential PET-MAD, 64 runs (171 atoms): 2,592 to 8,457 s each on 4 vCPUs (AMD EPYC, Intel Xeon).", "r²SCAN relaxation, 127 runs (171 atoms): 116 to 1,870 s each on 16 vCPUs (AMD EPYC, Intel Xeon).", "HSE06 single point, 4 runs (171 atoms): 499 to 594 s each on 16 vCPUs (AMD EPYC)."]}